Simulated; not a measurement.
{"formula": "V2W3Cr2", "space_group": "R-3m", "property": "magnetic moments under pressure", "method": {"name": "r²SCAN, from cells of slightly less and more volume with the shape and atoms relaxed, at 0 K", "program": "dft", "known_error": "In our tests of r²SCAN on three strongly magnetic metals, the net moment's fall with pressure was within 12% of the measured one in two of them, but three times too small in YFe₂, and in 29 crystals whose d ln m/d ln V was 1 or more, another meta-GGA found no magnetic order in half, and typically differed by a factor of two in the rest."}, "notes": ["The values leave out spin–orbit coupling.", "The remaining notes are on the crystal's structure and ground state.", "r²SCAN puts the magnetic metals Cr, Fe and Co too low in energy beside many of their compounds, so one that has been made can seem unstable, most of all where that element is among its competing phases."], "caution": "Some of these results are doubtful; see the notes after them.", "values": {"log_moment_slope_with_log_volume": null, "hydrostatic_bulk_modulus_GPa": 198}, "structure": {"cell": {"a": 4.274, "c": 18.554}, "sites": [["V", "6c", 0, 0, 0.4251], ["W", "3a", 0, 0, 0], ["W", "6c", 0, 0, 0.1435], ["Cr", "6c", 0, 0, 0.2868]], "relaxed_in": "r²SCAN", "starting_structure": "a calculated one from the Alexandria database"}, "ground_state": {"method": "r²SCAN", "program": "dft", "energy_above_hull_meV_per_atom": 94, "magnetic_order": "ferrimagnetic", "kind_of_order_is_decided_in_this_method": false}, "notes_on_the_results": {"notes": ["With 2% less and more volume (steps of 0.02 in ln V), and the shape and atoms relaxed, in the same magnetic order, the pressure changes by +4.14 and −3.77 GPa, which is a bulk modulus of 198 GPa. Each 1% of volume changes a by 0.28% and c by 0.44%.", "The integral of the spin density's size, which is 0.48 μB per atom, changes by −79.37% when squeezed and by +40.46% when stretched. Those make no single slope, as where the spin state changes. The squeezed side alone gives a d ln m/d ln V of 39.69 and the stretched side 20.23, and neither counts as a result.", "The remaining notes are on the crystal's structure and ground state.", "DFT often gives a metal weak moments that the real one lacks, so this one's may not be real."]}, "run_times": {"this_property": ["r²SCAN relaxation in a fixed cell, 6 runs (7 atoms, 1,323 k-points, spin-polarised): from 12 s (2 steps) to 79 s (4 steps) on 16 vCPUs, summing to 4.0 min."]}}